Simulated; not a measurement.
{"formula": "K2MgZn3F12", "space_group": "R-3m", "property": "electric field gradients and quadrupole couplings", "method": {"name": "r²SCAN", "program": "dft", "known_error": "In our tests on 74 crystals, none a known magnet or with a U, 83 quadrupole couplings lay typically 10% from the measured ones, but small ones can be far off, and in four salts with nearly degenerate d orbitals Fe's Mössbauer splittings were mostly 1.6 to 3 times too large."}, "notes": ["The gradients are for atoms at rest. Vzz is the tensor's principal value of largest size. A coupling is the size of eQVzz/h, for the isotope's tabulated quadrupole moment Q (Stone, IAEA, INDC(NDS)-0833, 2021). A site's number counts its element's sites in the structure's order.", "The gradients are those of the magnetic state, whose order, uneven filling of the orbitals or slight distortion can give a site a gradient or an asymmetry that the structure's symmetry forbids. Where it makes a site's atoms differ, the largest is given. An NQR line leaves out the hyperfine field of that order, which would split it.", "The remaining notes are on the crystal's structure and ground state.", "Without a U, r²SCAN can turn an insulating oxide or halide with moments into a metal.", "r²SCAN can give a metal moments that are too large, or that the real one lacks, and can choose the wrong order."], "caution": "Some of these results are doubtful; see the notes after them.", "structure": {"cell": {"a": 7.302, "c": 17.326}, "sites": [["K", "6c", 0, 0, 0.3418], ["Mg", "3a", 0, 0, 0], ["Zn", "9d", 0.5, 0, 0.5], ["F", "18h", 0.1271, 0.8729, 0.192], ["F", "18h", 0.1326, 0.8674, 0.9408]], "relaxed_in": "r²SCAN", "starting_structure": "a calculated one from the Alexandria database"}, "values": {"sites": {"K": {"Vzz_1e21_V_per_m2": 0.02}, "Mg": {"Vzz_1e21_V_per_m2": 0.69, "asymmetry": 0.0, "isotope": "25Mg", "quadrupole_coupling_size_MHz": 3.3, "highest_NQR_line_MHz": 0.99}, "Zn": {"Vzz_1e21_V_per_m2": -0.99, "asymmetry": 0.56, "Vzz_axis": "at 50° to its shortest bond (to F)", "isotope": "67Zn", "quadrupole_coupling_size_MHz": 2.93, "highest_NQR_line_MHz": 0.834}, "F1": {"Vzz_1e21_V_per_m2": 14.9, "asymmetry": 0.22}, "F2": {"Vzz_1e21_V_per_m2": 10.9, "asymmetry": 0.28}}}, "ground_state": {"method": "r²SCAN", "program": "dft", "energy_above_hull_meV_per_atom": 47, "magnetic_order": "ferromagnetic"}, "notes_on_the_results": {"notes": ["At K, Mg, F1 and F2, a coarser mesh of k-points may change the gradient by up to a quarter, or by 0.04 × 10²¹ V/m² where it is small.", "At K the asymmetry comes out as 0.00, and 39K's coupling and highest NQR line as 0.035 and 0.017 MHz. Only Vzz is given as a value, and it shows only that the gradient is near zero, since in a metal so small a one may be mostly the k-mesh's noise.", "The remaining notes are on the crystal's structure and ground state.", "The crystal's relaxation moved far from the starting structure.", "The ground state's Fermi level lies about 0.5 eV below a gap of about 5.6 eV, with 2 holes between them for every 18 atoms."]}, "run_times": {"this_property": ["r²SCAN single point with electric field gradients, 2 runs (18 atoms, spin-polarised): 27 s (7×7×7 k-mesh) and 38 s (9×9×9 k-mesh) on 16 vCPUs (Intel Xeon)."]}}